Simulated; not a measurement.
{"formula": "SrCaZnP2", "space_group": "Cmc2_1", "property": "point defect", "of": {"defect": "Li on Zn's site"}, "method": {"name": "HSE06 supercell at one k-point, with the atoms held where r²SCAN left them after a search in PBEsol, and corrected for its size", "program": "VASP 6.6.1, with our DFT code for the band gap and the permittivities, and pydefect 0.10.1 for the correction"}, "notes": ["Charges from +1 to −1 were calculated, in a supercell of 50 atoms whose images lie 11.0 Å apart. There, at one mean-value k-point, away from Γ, VASP relaxed ten defect structures with PBEsol, and then, with r²SCAN, the best at each charge that the defect held. A relaxation stops, often at its first step in the second functional, once it is predicted to gain under 4 meV more in the first or 8 meV in the second, and that gain is counted. One that runs out of steps may have up to 50 meV left. The size correction (after Kumagai and Oba) uses a static permittivity of 15.1 to 17.3 by axis.", "Only the nearest neighbours are listed, so longer bonds may be left out.", "A shallow level's depth isn't the hybrid's own, since the model takes its mass and permittivity from the study in r²SCAN."], "caution": "Some of these results are doubtful; see the notes after them.", "structure": {"cell": {"a": 4.075, "b": 16.369, "c": 7.348}, "sites": [["Sr", "4a", 0, 0.0315, 0], ["Ca", "4a", 0, 0.2065, 0.33], ["Zn", "4a", 0, 0.3789, 0.1061], ["P", "4a", 0, 0.171, 0.7285], ["P", "4a", 0, 0.4235, 0.7988]], "relaxed_in": "r²SCAN", "starting_structure": "a calculated one, made by putting other elements into a structure from the Materials Project or the Crystallography Open Database and relaxing it with the learned potential PET-OMat"}, "values": {"host_band_gap_eV": 1.0, "stable_charges": [0, -1], "transition_levels": [{"charges": "0/-1", "above_valence_band_eV": 0.02, "below_conduction_band_eV": 0.98, "kind": "shallow acceptor"}]}, "ground_state": {"method": "r²SCAN", "program": "our DFT code", "energy_above_hull_meV_per_atom": 62, "magnetic_order": "none"}, "notes_on_the_results": {"notes": ["VASP then ran HSE06 on two of the defect's structures and on the perfect cell, with the atoms held. Those are the states that were stable in r²SCAN or might become so, and the hybrid hasn't tested any other charge. The valence-band top is the perfect cell's highest level, moved by r²SCAN's step from its k-point to the true top, and the gap of 1.0 eV is HSE06's by our DFT code.", "As the Fermi level rises through the gap, the defect's charge goes from 0 to −1. (0/−1) is shallow: no deeper state of its hole was found, and a hydrogen-like model with a calculated band mass of 0.39 free-electron masses binds it by roughly 0.021 eV. No positive state was found to be stable in the gap.", "Counting from the valence-band top, the study from r²SCAN's energies, in the same gap, has (0/−1) shallow, about 0.021 eV from the valence-band top by a hydrogen-like model.", "At a charge of −1, it has 3 P at 2.48 to 2.64 Å, where Zn had 3 P at 2.37 Å, and lies 0.4 Å off the site.", "In HSE06 some of the charge is in a band at a charge of 0, so that state is left out.", "These further numbers aren't settled. A state at a charge of 0 isn't counted, since some of the charge is in a band. If it is counted, then by HSE06's own states, at 0 and −1, (0/−1) lies 0.15 eV inside the valence band. The energy of so spread a hole depends on the cell. At its one k-point, the perfect crystal's highest filled level lies 0.37 eV below the valence-band top, and the hole gains up to 0.11 eV by exchange with itself.", "The remaining notes are on the crystal's structure and ground state.", "The crystal lies 62 meV per atom above another structure of this formula, one from OQMD in space group Cmc2_1 too but with its atoms arranged differently.", "At its size, the gap in r²SCAN is typically 20 to 40% too narrow, by our tests, and can be under half the real one."], "on_the_method": {"known_error": "Only two deep acceptors' levels were checked, which were 0.06 and 0.13 eV deeper than measured."}}, "run_times": {"this_property": ["Our DFT code, r²SCAN single point (10 atoms, 48 k-points): 10 s on 4 vCPUs (AMD EPYC).", "Our DFT code, HSE06 single point with band energies (10 atoms, 80 k-points, bands at 2 k-points): 1.7 min on 16 vCPUs (AMD EPYC).", "Our DFT code, r²SCAN single point with band energies (10 atoms, 80 k-points, bands at 4 k-points): 14 s on 4 vCPUs (AMD EPYC).", "Our DFT code, r²SCAN DFPT Γ-point phonons, permittivity and Born charges with their ground state (10 atoms, 120 k-points, 630-point k-mesh for the density and further k-points of its own for the field's response): 1.8 min on 16 vCPUs (AMD EPYC).", "pydefect, finite-size charge corrections, 10 runs: 2 to 5 s each on 4 vCPUs, summing to 26 s.", "Its runs, timed or not, include those on the perfect crystal, and the semilocal search for the defect's structures."]}}